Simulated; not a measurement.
{"material": "amorphous SiO₂/largely crystalline HfO₂ with an oxide layer of 75% Cs and 25% Ga", "family": "dipole layers between amorphous silica and largely crystalline hafnia", "design": {"dopant": "Ga", "codopant": "Cs", "share": 75}, "added_cations_1e14_per_cm2": {"Cs": 5.44, "Ga": 1.81}, "method": "Learned potentials made this structure. NEP89 quenched the two films, and PET-MAD relaxed them, and then, with every mass set to 25 u, melted the middle of the stack at 5000 K, held it at 3200 K for 4.5 ps, cooled it to 1400 K in 9 ps and then to 100 K, and relaxed it. r²SCAN at 500 eV (PAW, Γ point, dipole correction) then relaxed it for up to 12 steps, towards 0.12 eV/Å. Atoms tagged 0 stayed where the potentials put them, and those tagged 2 moved as one body. The undoped stacks' and crystalline oxides' values were calculated beforehand in the DFT code, with the same PAW files. A threshold shift is the vacuum step of a blank, which is the same stack with a layer of HfO₂, less this stack's.", "check_against_measurements": "This method missed its check: for six elements, differences between mean shifts were 0.32 V off, where 0.25 was allowed and predicting no change gives 0.44. That supports a large change's direction, and not its size. The other quantities are unchecked. No measured shift was compared for Cs. No measured shift was compared for Ga.", "limits": "There is no silicon channel, gate metal or fixed charge, and the layer was put at the interface by hand. The potentials have no explicit long-range electrostatics. PET-MAD's energies favour large dipoles more than r²SCAN's do, so it probably exaggerates differences between layers. The slab's free faces can set its gap. The melt's height is fixed by an assumed volume for each oxide, which the added thickness mostly repeats.", "note": "This is one small glass. Its step scatters from glass to glass by 0.6 to 1.2 V, depending on the layer, so only the mean of many is a prediction. A state's shares are as the DFT code divides it among the atoms, and another division would give other shares.", "zero_of_the_shifts": "The blank only adds HfO₂ to HfO₂, which should shift nothing, yet its vacuum step lies 0.26 ± 0.05 V from that of the stack with no layer, for an unknown cause. So the zero of these shifts is unsure by about that much, and those from the blank were mostly more negative than the measured ones.", "threshold_shift_of_all_cells_V": {"mean": -1.679, "standard_error": 0.126, "cells": 123, "mean_from_the_stack_with_no_layer": -1.419}, "r2SCAN": {"vacuum_step_hafnia_less_silica_eV": 1.077, "slab_gap_eV": 2.767, "highest_filled_state_shares": {"O": 0.94, "Si": 0.0, "Hf": 0.03, "Cs": 0.02, "Ga": 0.01}, "lowest_empty_state_shares": {"O": 0.61, "Si": 0.18, "Hf": 0.0, "Cs": 0.2, "Ga": 0.01}, "threshold_shift_V": -2.647, "largest_force_left_eV_per_angstrom": 0.217, "dopants": {"Cs": {"effective_coordination_number": 3.84, "oxygen_bond_angstrom": 2.959, "share_of_its_oxygens_on_Si": 0.4, "share_of_its_oxygens_on_Hf": 0.6}, "Ga": {"effective_coordination_number": 4.32, "oxygen_bond_angstrom": 1.888, "share_of_its_oxygens_on_Si": 0.0, "share_of_its_oxygens_on_Hf": 1.0}}, "Si_O_Si_bridges": 47, "oxygens_on_one_Si": 2, "O_O_bonds": 0}, "structure_from_the_learned_potentials": {"cell_angstrom": [10.5, 10.5, 30.0], "elements": "O Si Si O O Si Si O O Si O O O O O O Si Si O O O O O Si O O O O O Si O O Si Si Si O O O O O Si O Si O O Si O Si O O O O O O Si Si Si O Si O Si O O O O O Si Si Si O O O O O O O Hf O O Hf Hf O Hf O Hf O O Hf O O O Hf O O Hf O Hf O O Hf O O O O Hf O O O Hf Hf O O O Hf O Hf O Hf O O O Hf O Hf O Hf O O O Hf O O Hf O O Hf O Hf O O O Hf O O Cs Cs Ga Ga Cs O O O O O O Cs Cs Cs", "tags": "01110110100100100000110011110000010110001101001101000110001101001101100012212112121121211212222111121122221221122221211121122112121112212211212211111111111111", "positions_angstrom": [[3.617, 1.126, 7.335], [0.273, 1.048, 11.542], [7.982, 0.712, 11.786], [7.996, 0.826, 10.172], [2.63, 7.328, 5.508], [7.038, 5.663, 11.551], [3.084, 1.466, 11.423], [6.095, 4.151, 5.745], [7.487, 6.897, 12.588], [1.507, 3.139, 6.131], [9.418, 0.23, 5.962], [2.156, 8.426, 9.977], [2.141, 4.634, 5.892], [0.182, 6.115, 5.954], [6.036, 2.879, 10.126], [10.441, 2.784, 5.798], [6.279, 2.517, 5.935], [1.749, 6.162, 6.284], [7.219, 9.412, 6.813], [8.988, 1.961, 7.885], [3.326, 10.398, 11.689], [9.38, 1.398, 12.333], [2.459, 2.173, 5.234], [8.832, 9.543, 6.914], [6.332, 4.323, 12.27], [4.443, 8.214, 11.129], [8.869, 7.795, 10.6], [2.12, 8.23, 12.611], [9.32, 8.074, 6.518], [2.61, 7.685, 8.603], [4.846, 8.746, 6.275], [6.202, 2.205, 7.534], [6.778, 5.261, 6.735], [8.518, 8.149, 12.125], [9.443, 6.507, 6.89], [0.024, 1.314, 9.961], [6.758, 1.633, 12.35], [1.699, 2.822, 7.726], [9.465, 6.393, 8.521], [7.808, 2.2, 5.483], [0.716, 9.04, 13.123], [5.894, 6.224, 10.561], [3.26, 8.761, 6.051], [0.358, 5.952, 10.821], [5.09, 1.649, 5.218], [9.194, 1.832, 6.26], [2.957, 1.682, 9.845], [2.94, 8.833, 11.343], [9.324, 9.931, 8.413], [8.335, 5.234, 10.714], [3.969, 6.852, 8.917], [2.619, 8.9, 7.529], [6.53, 4.688, 8.235], [0.526, 9.98, 11.758], [5.865, 2.836, 11.717], [3.077, 2.262, 8.362], [6.088, 8.315, 7.181], [6.265, 6.781, 6.691], [9.513, 6.313, 10.135], [1.611, 1.894, 12.025], [3.602, 1.123, 5.704], [4.285, 2.41, 12.046], [8.343, 5.433, 6.391], [1.749, 6.509, 7.891], [7.832, 9.65, 12.259], [9.828, 8.114, 13.095], [5.746, 3.326, 8.612], [9.212, 0.896, 9.083], [5.146, 7.455, 9.865], [5.972, 8.356, 8.814], [3.092, 10.142, 5.201], [4.138, 3.494, 8.462], [9.135, 0.914, 19.12], [0.253, 7.906, 22.776], [0.301, 9.657, 24.73], [9.404, 9.791, 21.107], [1.667, 9.656, 23.255], [3.854, 1.007, 19.015], [9.36, 2.648, 21.039], [6.916, 2.649, 23.274], [10.287, 7.979, 20.654], [5.505, 0.904, 22.785], [7.948, 2.623, 19.577], [1.376, 1.073, 19.136], [9.508, 4.4, 24.366], [6.178, 7.384, 18.907], [8.36, 9.653, 24.796], [10.462, 4.397, 20.663], [1.423, 2.709, 21.138], [8.027, 4.399, 22.987], [6.643, 6.118, 21.15], [6.916, 6.15, 23.273], [3.103, 9.654, 24.79], [8.362, 6.153, 24.796], [1.667, 2.655, 23.253], [6.63, 9.592, 21.087], [2.592, 6.124, 19.473], [6.668, 2.658, 21.158], [9.347, 6.139, 20.635], [6.919, 9.651, 23.269], [1.403, 9.658, 20.992], [1.259, 4.363, 19.082], [5.546, 2.649, 24.746], [5.5, 4.399, 22.787], [1.666, 6.156, 23.255], [2.782, 7.906, 22.971], [8.651, 8.249, 19.29], [8.03, 7.901, 22.982], [9.506, 7.902, 24.365], [5.295, 4.432, 20.668], [6.655, 4.313, 19.143], [5.502, 7.895, 22.787], [8.361, 2.649, 24.799], [9.508, 0.902, 24.364], [5.547, 6.148, 24.746], [2.656, 9.786, 19.327], [0.25, 4.404, 22.774], [5.272, 0.878, 20.627], [4.162, 9.699, 20.783], [0.944, 9.831, 14.437], [0.303, 2.655, 24.731], [2.709, 2.677, 19.567], [6.701, 0.894, 19.194], [4.249, 4.403, 24.368], [5.545, 9.652, 24.737], [10.472, 5.261, 17.373], [1.354, 6.097, 21.124], [2.784, 0.903, 22.969], [0.149, 7.011, 16.185], [4.249, 7.902, 24.368], [4.12, 6.113, 20.909], [8.526, 6.004, 17.421], [0.039, 0.936, 20.662], [2.78, 4.408, 22.972], [0.302, 6.153, 24.732], [5.196, 7.844, 20.585], [0.255, 0.909, 22.774], [4.25, 0.902, 24.366], [0.043, 3.947, 16.081], [3.817, 4.369, 19.114], [8.033, 0.902, 22.979], [7.784, 6.222, 19.238], [3.104, 2.654, 24.782], [3.104, 6.156, 24.787], [2.77, 5.003, 11.048], [3.712, 10.194, 15.158], [7.993, 9.937, 19.823], [1.452, 7.794, 17.159], [0.08, 1.202, 16.521], [2.243, 6.119, 17.43], [2.232, 9.418, 17.328], [9.259, 4.103, 18.966], [0.946, 7.72, 19.058], [4.154, 2.64, 20.96], [3.568, 7.908, 19.219], [10.166, 5.108, 13.672], [8.354, 8.563, 16.273], [5.108, 5.454, 16.739]]}, "structure_after_r2SCAN": {"cell_angstrom": [10.5, 10.5, 30.0], "elements": "O Si Si O O Si Si O O Si O O O O O O Si Si O O O O O Si O O O O O Si O O Si Si Si O O O O O Si O Si O O Si O Si O O O O O O Si Si Si O Si O Si O O O O O Si Si Si O O O O O O O Hf O O Hf Hf O Hf O Hf O O Hf O O O Hf O O Hf O Hf O O Hf O O O O Hf O O O Hf Hf O O O Hf O Hf O Hf O O O Hf O Hf O Hf O O O Hf O O Hf O O Hf O Hf O O O Hf O O Cs Cs Ga Ga Cs O O O O O O Cs Cs Cs", "tags": "01110110100100100000110011110000010110001101001101000110001101001101100012212112121121211212222111121122221221122221211121122112121112212211212211111111111111", "positions_angstrom": [[3.617, 1.126, 7.335], [0.306, 1.011, 11.547], [8.008, 0.661, 11.784], [8.007, 0.8, 10.168], [2.63, 7.328, 5.508], [7.077, 5.646, 11.531], [3.102, 1.472, 11.411], [6.095, 4.151, 5.745], [7.528, 6.857, 12.58], [1.507, 3.139, 6.131], [9.418, 0.23, 5.962], [2.185, 8.445, 9.974], [2.141, 4.634, 5.892], [0.182, 6.115, 5.954], [6.084, 2.861, 10.105], [10.441, 2.784, 5.798], [6.279, 2.517, 5.935], [1.749, 6.162, 6.284], [7.219, 9.412, 6.813], [8.988, 1.961, 7.885], [3.361, 10.408, 11.657], [9.402, 1.366, 12.313], [2.459, 2.173, 5.234], [8.832, 9.543, 6.914], [6.375, 4.298, 12.249], [4.468, 8.201, 11.13], [9.009, 7.728, 10.65], [2.172, 8.199, 12.598], [9.32, 8.074, 6.518], [2.61, 7.685, 8.603], [4.846, 8.746, 6.275], [6.202, 2.205, 7.534], [6.778, 5.261, 6.735], [8.609, 8.086, 12.163], [9.443, 6.507, 6.89], [0.051, 1.259, 9.959], [6.778, 1.595, 12.32], [1.699, 2.822, 7.726], [9.465, 6.393, 8.521], [7.808, 2.2, 5.483], [0.784, 9.004, 13.159], [5.926, 6.215, 10.548], [3.26, 8.761, 6.051], [0.441, 5.787, 10.741], [5.09, 1.649, 5.218], [9.194, 1.832, 6.26], [2.961, 1.656, 9.827], [2.978, 8.851, 11.343], [9.324, 9.931, 8.413], [8.363, 5.206, 10.684], [3.969, 6.852, 8.917], [2.619, 8.9, 7.529], [6.53, 4.688, 8.235], [0.57, 9.954, 11.803], [5.895, 2.811, 11.695], [3.077, 2.262, 8.362], [6.088, 8.315, 7.181], [6.265, 6.781, 6.691], [9.583, 6.241, 10.137], [1.626, 1.885, 12.015], [3.602, 1.123, 5.704], [4.302, 2.443, 12.001], [8.343, 5.433, 6.391], [1.749, 6.509, 7.891], [7.913, 9.594, 12.246], [9.914, 8.048, 13.134], [5.746, 3.326, 8.612], [9.223, 0.892, 9.092], [5.15, 7.436, 9.866], [5.972, 8.356, 8.814], [3.092, 10.142, 5.201], [4.138, 3.494, 8.462], [7.752, -0.798, 19.256], [-1.144, 6.2, 22.928], [-1.096, 7.951, 24.882], [8.01, 8.096, 21.279], [0.27, 7.95, 23.408], [2.49, -0.675, 19.142], [7.96, 0.95, 21.169], [5.519, 0.943, 23.426], [8.905, 6.277, 20.828], [4.108, -0.802, 22.938], [6.572, 0.934, 19.714], [0.004, -0.628, 19.313], [8.111, 2.694, 24.518], [4.787, 5.698, 19.052], [6.963, 7.947, 24.948], [9.079, 2.702, 20.816], [0.017, 1.025, 21.278], [6.63, 2.693, 23.139], [5.24, 4.425, 21.287], [5.519, 4.444, 23.426], [1.706, 7.948, 24.942], [6.965, 4.447, 24.948], [0.27, 0.949, 23.405], [5.235, 7.9, 21.217], [1.212, 4.412, 19.635], [5.27, 0.949, 21.281], [7.953, 4.434, 20.803], [5.522, 7.945, 23.421], [-0.007, 7.927, 21.129], [-0.124, 2.685, 19.205], [4.149, 0.943, 24.898], [4.103, 2.692, 22.94], [0.269, 4.45, 23.407], [1.385, 6.2, 23.124], [7.271, 6.551, 19.466], [6.634, 6.195, 23.134], [8.109, 6.196, 24.518], [3.907, 2.727, 20.828], [5.276, 2.63, 19.294], [4.105, 6.189, 22.939], [6.964, 0.943, 24.951], [8.111, -0.804, 24.516], [4.15, 4.441, 24.898], [1.274, 8.103, 19.522], [-1.146, 2.698, 22.926], [3.896, -0.806, 20.78], [2.766, 8.027, 20.946], [1.039, 9.734, 14.495], [-1.094, 0.949, 24.883], [1.32, 0.991, 19.737], [5.298, -0.789, 19.302], [2.852, 2.697, 24.52], [4.148, 7.945, 24.889], [9.068, 3.639, 17.527], [-0.034, 4.381, 21.269], [1.387, -0.803, 23.122], [-1.208, 5.447, 16.365], [2.852, 6.196, 24.52], [2.724, 4.402, 21.057], [7.122, 4.361, 17.585], [-1.361, -0.764, 20.825], [1.383, 2.702, 23.124], [-1.095, 4.447, 24.884], [3.8, 6.149, 20.75], [-1.142, -0.797, 22.926], [2.854, -0.804, 24.518], [-1.351, 2.436, 16.143], [2.446, 2.661, 19.251], [6.636, -0.804, 23.131], [6.396, 4.528, 19.429], [1.707, 0.948, 24.934], [1.706, 4.45, 24.939], [2.706, 5.228, 11.882], [3.189, 9.166, 16.38], [6.617, 8.246, 19.993], [0.143, 6.128, 17.371], [-1.089, -0.369, 16.564], [0.906, 4.437, 17.545], [0.903, 7.758, 17.504], [7.884, 2.412, 19.088], [-0.457, 5.952, 19.205], [2.748, 0.938, 21.121], [2.169, 6.215, 19.405], [9.634, 4.148, 13.866], [6.95, 6.92, 16.621], [3.771, 3.826, 16.944]]}, "run_times": ["melt and quench of 2 cells with the learned potential PET-MAD, 64 runs (158 atoms): 3,193 to 6,081 s each on 4 vCPUs (AMD EPYC).", "r²SCAN relaxation, 125 runs (158 atoms): 126 to 1,366 s each on 16 vCPUs (AMD EPYC, Intel Xeon).", "HSE06 single point, 4 runs (158 atoms): 643 to 978 s each on 16 vCPUs (AMD EPYC, Intel Xeon)."]}